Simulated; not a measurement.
{"formula": "Au2Sb", "space_group": "C2/m", "property": "optical response and colour of a metal", "method": {"name": "r²SCAN", "program": "dft", "known_error": "In our tests on 21 metals, its reflectance near 633 nm missed the measured one by 4 percentage points in the median, but by 19 to 28 in copper, TiN and AuAl₂, and in an earlier test by 38 in VN."}, "notes": ["The spectrum is that of independent particles, without local fields or spin–orbit coupling. The free electrons' damping isn't calculated, but taken as 0.1 eV. The transitions between bands are smeared by 0.1 eV, and their lifetimes, which would smooth peaks and dips, are left out.", "A reflectance is a flat surface's at normal incidence, and the colour is that of its mirror reflection in daylight. They and ε are means over polarisations. The film is free-standing and has that mean ε, and the sunlight is AM1.5G. The sphere is far smaller than the wavelength, and a value for a range is a mean over photon energy.", "r²SCAN puts the filled d bands of Au too high, so any transitions from them begin too low, in a true metal by some tenths of an eV.", "The lowest plasmon is taken as the first energy at which ε₁ rises through zero with an ε₂ under 2, or under 5 if that zero is sharp. The strongest peak of energy loss can lie far higher. Over 8 eV ε₁ often grazes zero, so the plasmon can be many eV wide, and another zero could have counted. Its energy hasn't been tested against measurement."], "structure": {"cell": {"a": 11.692, "b": 3.853, "c": 6.251, "beta": 111.03}, "sites": [["Au", "4i", 0.0832, 0, 0.3527], ["Au", "4i", 0.3958, 0, 0.2802], ["Sb", "4i", 0.3047, 0, 0.814]], "relaxed_in": "r²SCAN", "starting_structure": "a calculated one from the Alexandria database"}, "values": {"unscreened_plasma_energy_of_free_electrons_eV": 5.59, "least_unscreened_plasma_energy_over_polarisations_eV": 4.71, "polarisation_of_plasmon_and_onset": "in the direction in which the crystal conducts best", "lowest_plasmon_eV": 10.49, "interband_onset_eV": null, "reflectance_percent": {"450 nm": 68, "550 nm": 66, "633 nm": 67, "650 nm": 67}, "permittivity_at_633_nm": {"ε1": -13, "ε2": 22}, "interband_ε2": {"0.5 eV": 81, "0.75 eV": 83, "1 eV": 66, "1.25 eV": 41, "1.5 eV": 30, "2 eV": 21, "3 eV": 10, "5 eV": 5.7}, "plasmonic_quality_−ε1/ε2_at_633_nm": 0.61, "colour_CIELAB": {"L*": 85, "a*": 0, "b*": 0, "C*": 1}, "sunlight_absorbed_by_an_opaque_piece_percent": 29, "daylight_through_a_10_nm_film_percent": 20, "width_of_hyperbolic_range_eV": 0.0, "absorption_of_a_small_sphere_in_water_um2_per_um3": {"400 to 700 nm": 13, "700 to 1350 nm": 3.3}, "mean_interband_ε2_from_800_to_2500_nm": 61}, "ground_state": {"method": "r²SCAN", "program": "dft", "energy_above_hull_meV_per_atom": 49, "magnetic_order": "none"}, "notes_on_the_results": {"notes": ["The free electrons' plasma energy is 5.59 eV (6.0 along b, 5.9 at 29° from a and 4.7 at 50° from c). The plasmon is given for light polarised in the direction in which the crystal conducts best. With the transitions between bands, the lowest plasmon lies at 10.49 eV, where that polarisation's ε₁ rises through zero and ε₂, with the free electrons' part, is 1.5.", "Up to 8 eV, the mean ε₂ of the transitions between bands has a local peak of 86 at 0.6 eV. For light polarised in the direction in which the crystal conducts best, the ε₂ of the transitions between bands is already over 1 at 0.3 eV, the lowest energy that is looked at, so no onset is given. A clear window, in which it stays under 1 just above the plasmon, is looked for only where the plasmon lies under 5 eV.", "At 633 nm, by axis, ε is −22 + 24i along b, −18 + 22i at 24° from a and −0.24 + 20i at 45° from c. Depending on the polarisation, the reflectance runs from 54 to 76%, a contrast of 22 points.", "The absorption of a small sphere of it in water has no strong, clear peak between 0.5 and 5 eV, but rises to 94 μm² per μm³ by 5 eV. The sphere's plasmon needs ε₁ near −3.5 and a small ε₂.", "From 2.02 eV to 2.25 eV, ε₁ is negative for one polarisation and positive for another. But to count as hyperbolic it has to be larger in size than ε₂ in both, and no such range is 0.05 eV wide. Within that stretch it comes nearest at 2.16 eV, where ε is −19 + 19i along b and 0.70 + 20i at 45° from c.", "The remaining notes are on the crystal's structure and ground state.", "Another structure of this formula, one from Alexandria in space group Pnma, lies 9 meV per atom below the crystal."]}, "run_times": {"this_property": ["r²SCAN single point with independent-particle optics (6 atoms, 525 k-points, 93 bands, k·p interpolation between the k-points): 95 s on 4 vCPUs (AMD EPYC)."]}}